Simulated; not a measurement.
{"formula": "WCo3Ni4", "space_group": "I4/mmm", "property": "optical response and colour of a metal", "method": {"name": "r²SCAN", "program": "dft", "known_error": "In our tests on 21 metals, its reflectance near 633 nm missed the measured one by 4 percentage points in the median, but by 19 to 28 in copper, TiN and AuAl₂, and in an earlier test by 38 in VN."}, "notes": ["The spectrum is that of independent particles, without local fields or spin–orbit coupling. The free electrons' damping isn't calculated, but taken as 0.1 eV. The transitions between bands are smeared by 0.1 eV, and their lifetimes, which would smooth peaks and dips, are left out.", "A reflectance is a flat surface's at normal incidence, and the colour is that of its mirror reflection in daylight. They and ε are means over polarisations. The film is free-standing and has that mean ε, and the sunlight is AM1.5G. The sphere is far smaller than the wavelength, and a value for a range is a mean over photon energy. The dip is the lowest clear local minimum from 390 to 750 nm, and its place is only rough.", "These are the figures of the magnetic order that is given, and can change much with that order. The plasma energy and colour can be far off if the moments are false.", "The lowest plasmon is taken as the first energy at which ε₁ rises through zero with an ε₂ under 2, or under 5 if that zero is sharp.", "The remaining notes are on the crystal's structure and ground state.", "r²SCAN puts the magnetic metals Cr, Fe and Co too low in energy beside many of their compounds, so one that has been made can seem unstable, most of all where that element is among its competing phases.", "r²SCAN can give a metal moments that are too large, or that the real one lacks, and can choose the wrong order."], "structure": {"cell": {"a": 3.484, "c": 14.738}, "sites": [["W", "2a", 0, 0, 0], ["Co", "2b", 0, 0, 0.5], ["Co", "4e", 0, 0, 0.2524], ["Ni", "8g", 0, 0.5, 0.1262]], "relaxed_in": "r²SCAN", "starting_structure": "a calculated one from the Alexandria database"}, "values": {"unscreened_plasma_energy_of_free_electrons_eV": 3.7, "least_unscreened_plasma_energy_over_polarisations_eV": 2.46, "polarisation_of_plasmon_and_onset": "across c", "lowest_plasmon_eV": null, "interband_onset_eV": null, "reflectance_percent": {"450 nm": 65, "550 nm": 66, "633 nm": 68, "650 nm": 68}, "permittivity_at_633_nm": {"ε1": -7.2, "ε2": 42}, "dip_in_reflectance": {"wavelength_nm": 500, "reflectance_percent": 64}, "interband_ε2": {"0.5 eV": 46, "0.75 eV": 40, "1 eV": 42, "1.25 eV": 55, "1.5 eV": 52, "2 eV": 40, "3 eV": 24, "5 eV": 6.4}, "plasmonic_quality_−ε1/ε2_at_633_nm": 0.17, "colour_CIELAB": {"L*": 85, "a*": 1, "b*": 1, "C*": 2}, "sunlight_absorbed_by_an_opaque_piece_percent": 34, "daylight_through_a_10_nm_film_percent": 11, "width_of_hyperbolic_range_eV": 0.0, "absorption_of_a_small_sphere_in_water_um2_per_um3": {"400 to 700 nm": 8.4, "700 to 1350 nm": 2.4}, "mean_interband_ε2_from_800_to_2500_nm": 47}, "ground_state": {"method": "r²SCAN", "program": "dft", "energy_above_hull_meV_per_atom": 90, "magnetic_order": "ferromagnetic"}, "notes_on_the_results": {"notes": ["The free electrons' plasma energy is 3.70 eV (4.2 across c and 2.5 along c). The plasmon is given for light polarised across c, where the crystal conducts best. That polarisation's ε₁ first rises through zero at 0.69 eV, but with an ε₂ of 44 that is too damped to count as a plasmon. That polarisation has no plasmon up to 24 eV.", "Up to 8 eV, the mean ε₂ of the transitions between bands has a local peak of 54 at 1.3 eV. For light polarised across c, the ε₂ of the transitions between bands is already over 1 at 0.3 eV, the lowest energy that is looked at, so no onset is given.", "The absorption of a small sphere of it in water has no strong, clear peak between 0.5 and 5 eV, but rises to 78 μm² per μm³ by 5 eV. The sphere's plasmon needs ε₁ near −3.5 and a small ε₂.", "From 0.37 eV to 0.69 eV, ε₁ is negative for one polarisation and positive for another, and that is the widest of several such stretches. But to count as hyperbolic it has to be larger in size than ε₂ in both, and no such range is 0.05 eV wide. Within that stretch it comes nearest at 0.56 eV, where ε is −23 + 51i across c and 23 + 50i along c."]}, "run_times": {"this_property": ["r²SCAN single point with independent-particle optics (8 atoms, 1,125 k-points, 143 bands, k·p interpolation between the k-points, spin-polarised): 4.2 min on 4 vCPUs (Intel Xeon)."]}}